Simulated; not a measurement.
{"formula": "Y3Ag3TeS8", "space_group": "R-3m", "property": "electric field gradients and quadrupole couplings", "method": {"name": "r²SCAN", "program": "dft", "known_error": "In our tests on 74 crystals, 83 quadrupole couplings of various elements lay typically 10% from the measured ones, and within 25% four times in five, though small ones can be far off."}, "notes": ["The gradients are for atoms at rest. Vzz is the tensor's principal value of largest size. A coupling is the size of eQVzz/h, for the isotope's tabulated quadrupole moment Q (Stone, IAEA, INDC(NDS)-0833, 2021). A site's number counts its element's sites in the structure's order.", "Spin–orbit coupling is left out, which can move the gradients at and beside Te. In our tests it moved some heavy elements' by next to nothing, and Bi's in Bi₂Se₃ by over half.", "The remaining notes are on the crystal's structure and ground state.", "r²SCAN puts Cu's and Ag's filled d levels too high, so such a compound's gap is typically 0.6 to 1.1 eV too narrow, and can close."], "structure": {"cell": {"a": 7.95, "c": 18.737}, "sites": [["Ag", "9d", 0.5, 0, 0.5], ["Y", "9e", 0.5, 0, 0], ["Te", "3a", 0, 0, 0], ["S", "6c", 0, 0, 0.2542], ["S", "18h", 0.1614, 0.8386, 0.0786]], "relaxed_in": "r²SCAN", "starting_structure": "a calculated one from the Alexandria database"}, "values": {"sites": {"Ag": {"Vzz_1e21_V_per_m2": 0.73, "asymmetry": 0.49}, "Y": {"Vzz_1e21_V_per_m2": 3.5, "asymmetry": 0.09}, "Te": {"Vzz_1e21_V_per_m2": -7.37, "asymmetry": 0.0}, "S1": {"Vzz_1e21_V_per_m2": -0.195, "asymmetry": 0.0, "Vzz_axis": "along c", "isotope": "33S", "quadrupole_coupling_size_MHz": 0.328, "highest_NQR_line_MHz": 0.164}, "S2": {"Vzz_1e21_V_per_m2": 8.76, "asymmetry": 0.06, "Vzz_axis": "towards a neighbouring Te", "isotope": "33S", "quadrupole_coupling_size_MHz": 14.7, "highest_NQR_line_MHz": 7.35}}}, "ground_state": {"method": "r²SCAN", "program": "dft", "energy_above_hull_meV_per_atom": 51, "magnetic_order": "none"}, "notes_on_the_results": {"notes": ["By Löwdin's projections, S1's p orbital along the axis of Vzz holds 1.64 electrons, and the two across it 1.63 each on average; S2's p orbital along the axis of Vzz holds 1.43 electrons, and the two across it 1.68 each on average. These counts move charge from anions to cations, so they compare only between sites with like neighbours, and to about 0.03 electron. In our tests such counts followed large changes of a gradient, but not always those of about 10%."]}, "run_times": {"this_property": ["r²SCAN single point with electric field gradients (15 atoms, 5×5×5 k-mesh): 15 s on 4 vCPUs (AMD EPYC).", "r²SCAN single point (15 atoms, 5×5×5 k-mesh): 20 s on 4 vCPUs (AMD EPYC).", "Together these used 2.3 vCPU-minutes."]}}